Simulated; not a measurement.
{"formula": "Rb2MnF6", "space_group": "P6_3mc", "property": "spontaneous polarisation and its reversal", "method": {"name": "r²SCAN+U (U = 1.7 eV on Mn), with a search for a non-polar structure from which the Berry phase could be followed, at 0 K", "program": "The DFT code, with our own scripts for that search", "known_error": "The error of these figures isn't known, since our tests against measurement counted no such run."}, "notes": ["Of three far references that were found, DFT was given only the one that a learned potential, PET-OMat, chose after relaxing each itself. No value here is the potential's.", "References were sought only in the crystal's primitive cell. An antipolar order that needs a larger cell wasn't tried, and could lie far lower, even below the crystal.", "The remaining notes are on the crystal's structure and ground state.", "In our tests on five chlorides and bromides, the gap in r²SCAN with a U was up to 1.5 eV too narrow. We have tested no fluoride, whose gap may be several eV too narrow.", "r²SCAN+U can choose the wrong magnetic order, or give one to a crystal that really has none."], "caution": "Some of these results are doubtful; see the notes after them.", "structure": {"cell": {"a": 5.91, "c": 9.6}, "sites": [["Rb", "2a", 0, 0, 0], ["Rb", "2b", "1/3", "2/3", 0.2257], ["Mn", "2b", "1/3", "2/3", 0.8437], ["F", "6c", 0.1857, 0.8143, 0.7387], ["F", "6c", 0.477, 0.523, 0.9543]], "relaxed_in": "r²SCAN+U (U = 1.7 eV on Mn)", "starting_structure": "a measured one from the Crystallography Open Database"}, "values": {"spontaneous_polarisation_μC_per_cm2": null, "switching_barrier_upper_bound_meV_per_atom": null, "polar_well_depth_upper_bound_meV_per_atom": null, "ideal_switching_field_upper_bound_MV_per_cm": null}, "ground_state": {"method": "r²SCAN+U", "program": "dft", "energy_above_hull_meV_per_atom": 0, "magnetic_order": "ferromagnetic", "kind_of_order_is_decided_in_this_method": false}, "notes_on_the_results": {"notes": ["Those differ slightly, which adds to the error of any difference between the runs, and can by itself fail a check.", "No polarisation or barrier is given. The reference is a non-polar structure halfway to the reversed crystal, but it came out with no gap, or one under 0.15 eV, which in a magnet may be a failing of the calculation. Each atom is taken straight to a nearby place of its kind in the reversed copy, so routes on which a group turns far, and most on which layers slide, aren't tried.", "Relaxed with its symmetry held, the reference has space group P6_3/mmc, and came out 651 meV per atom above the crystal.", "With its own axes and origin, it has a = 6.116 Å and c = 8.645 Å, with Rb at 2a (0, 0, 0), Rb at 2c (1/3, 2/3, 0.25), Mn at 2d (1/3, 2/3, 0.75), F at 6g (0.5, 0, 0) and F at 6h (0.8347, 0.6694, 0.25).", "The reference lies so high that it says little of how firmly the crystal is polar, and no depth is given for the polar well.", "The search went on to far references, which take a large shear, or a shift of over 1.2 Å for some atom or 0.56 Å as a root mean square. Their paths' values are printed only for comparison, since a real crystal may well not switch by so long a route.", "A far one, in space group P-31c, lies 51.8 meV per atom above the crystal. Its unrelaxed path's barrier is 51.8 meV per atom, and it carries 23.4 μC/cm².", "The remaining notes are on the crystal's structure and ground state.", "The magnetic order is undecided, since the lowest states are too close to rank with confidence."]}, "run_times": {"this_property": ["r²SCAN+U relaxation, 2 runs (18 atoms, spin-polarised): 44 s (180 k-points, 5 steps) and 65 s (48 k-points, 11 steps) on 16 vCPUs.", "r²SCAN+U single point (18 atoms, 384 k-points, spin-polarised): 39 s on 16 vCPUs (AMD EPYC).", "The learned potential PET-OMat, screening of polarisation-switching paths (18 atoms, 3 paths): 16 s on 4 vCPUs (Intel Xeon).", "r²SCAN+U relaxation, 2 runs (18 atoms, 48 k-points, spin-polarised): 7 s (2 steps) and 13 s (9 steps) on 16 vCPUs (AMD EPYC).", "r²SCAN+U single point (18 atoms, 150 k-points, spin-polarised): 11 s on 16 vCPUs (AMD EPYC).", "r²SCAN+U single point with band energies, 3 runs (18 atoms, 150 k-points, spin-polarised): from 14 s (bands at 16 k-points) to 21 s (bands at 52 k-points) on 16 vCPUs (AMD EPYC), summing to 50 s.", "r²SCAN+U single point with Berry-phase polarisation, 11 runs (18 atoms, 75 k-points, spin-polarised): 27 to 44 s each on 4 vCPUs (Intel Xeon), summing to 6.3 min.", "Together these used 87 vCPU-minutes."]}}